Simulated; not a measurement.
{"formula": "VIrSi", "space_group": "Pnma", "property": "surface energy and work function", "of": {"face": "(0 0 1)", "termination": "V, with Si at 0.35 Å beneath it as cut"}, "method": {"name": "r²SCAN on a slab", "program": "dft", "known_error": "In our r²SCAN tests on four faces of Fe and Ni, work functions were 0.25 to 1.0 eV too low, and Fe's mean surface energy matched measurement; other magnets' are untested."}, "notes": ["The slab was started in the crystal's magnetic order, and no other was tried at the face.", "The surface stress is rough: in our test on one face of a metal, it went from 0.8 to 1.9 N/m with the mesh and the thickness.", "The moments are sizes, for each element's outermost atoms, however deep those lie. Each is within a sphere whose radius is about 0.4 of its atom's shortest bond, so a change in that bond at the face changes the value by that alone.", "The cut breaks 25.1 V–Ir (2.79 to 2.94 Å), 16.7 V–Si (2.69 Å), 8.4 Ir–Si (2.35 Å) and 8.4 V–V (3.23 Å) bonds per nm², for the two new faces together.", "The slab is bare and stoichiometric. A learned potential (PET-OMat) chose its cut and starting positions, from which r²SCAN relaxed it. A reconstruction may have been missed, and no other thickness was tried.", "The values leave out spin–orbit coupling.", "The remaining notes are on the crystal's structure and ground state.", "r²SCAN can give a metal moments that are too large, or that the real one lacks, and can choose the wrong order.", "r²SCAN's large moments on V made several metals' volumes over 5% too large in our tests."], "structure": {"cell": {"a": 6.127, "b": 3.899, "c": 7.054}, "sites": [["V", "4c", 0.0242, 0.25, 0.177], ["Ir", "4c", 0.1592, 0.25, 0.5554], ["Si", "4c", 0.2732, 0.25, 0.8729]], "relaxed_in": "r²SCAN", "starting_structure": "a calculated one from the Open Quantum Materials Database", "slab": {"atoms": 24, "thickness_A": 14.1, "surface_cell": {"a": 3.9, "b": 6.13, "gamma": 90.0}}}, "values": {"surface_energy_J_per_m2": 2.66, "work_function_eV": 4.03, "tensile_surface_stress_averaged_over_directions_N_per_m": 0.4, "outer_atoms_move_out_from_slab_middle_A": {"V": -0.21}, "moment_within_spheres_of_topmost_atoms_μB": {"V": 2.1}, "their_moment_within_spheres_in_the_crystal_μB": {"V": 1.8}}, "ground_state": {"method": "r²SCAN", "program": "dft", "energy_above_hull_meV_per_atom": 0, "magnetic_order": "antiferromagnetic"}, "run_times": {"this_property": ["The learned potential PET-OMat, first guess at the structure, which DFT may not use (12 atoms): 11 s on 4 vCPUs (AMD EPYC).", "The learned potential PET-OMat, screening and relaxations of candidate slabs, 3 runs (at most 96 atoms): from 41 s (1 face) to 3.1 min (13 faces) on 16 vCPUs, summing to 4.8 min.", "r²SCAN relaxation in a fixed cell, 3 runs (spin-polarised, cell with vacuum): from 1.8 min (24 atoms, 60 k-points, 5 steps) to 6.5 min (60 atoms, 24 k-points, 6 steps) on 16 vCPUs (Intel Xeon), summing to 11 min.", "r²SCAN single point, 6 runs (spin-polarised): from 41 s (12 atoms, 1,296 k-points) to 2.6 min (60 atoms, 48 k-points, cell with vacuum) on 16 vCPUs, summing to 9.3 min.", "Together these used 6.6 vCPU-hours.", "These runs were for 3 cuts of its faces together."]}}